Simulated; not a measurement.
{"formula": "CuSeO3", "space_group": "P2_1/c", "property": "relaxed structure and formation energy", "method": {"name": "r²SCAN", "program": "dft", "known_error": "On oxides and halides in our tests, it missed measured formation enthalpies by 0.07 eV per atom and volumes by 1% on average. Its competing phases and elements may have used any of our builds. Put on one zero, their energies agreed within 0.13 meV per atom in nine of ten, but about one magnetic run in fifty ended in another state."}, "notes": ["A learned potential took the relaxation's first steps, and DFT finished it. No distortion of lower symmetry was looked for, except any that an order of spins or orbitals brings, so the crystal may be unstable against one.", "The hull is built from a list of measured and predicted phases of these elements, in the same method. Most of those were relaxed by a learned potential and then loosely by DFT, which in a few left the potential's cell as it was.", "In our tests the cohesive energies of 22 transition metals missed by 0.4 eV per atom on average, and a compound carries its elements' errors in proportion.", "A label such as Cu1 counts that element's sites, in the structure's order.", "The formation energy is relative to fcc Cu, trigonal Se and O₂ molecules.", "r²SCAN binds monovalent Cu in oxides too weakly against divalent Cu and the metal, by about 0.1 eV for each Cu atom in our test against measurement. So it makes Cu₂O unstable against CuO and Cu, though the real one is stable.", "Its gap is called direct or indirect in the zone of the magnetic cell, which is twice as large as the crystal's primitive cell and folds its bands.", "r²SCAN can choose the wrong magnetic order, or give one to a crystal that really has none."], "caution": "Some of these results are doubtful; see the notes after them.", "structure": {"cell": {"a": 7.726, "b": 8.307, "c": 10.634, "beta": 127.54}, "sites": [["Cu", "4e", 0.0564, 0.2041, 0.0279], ["Cu", "4e", 0.2963, 0.0983, 0.8847], ["Se", "4e", 0.1475, 0.0335, 0.3294], ["Se", "4e", 0.4053, 0.6367, 0.2095], ["O", "4e", 0.0279, 0.5689, 0.3696], ["O", "4e", 0.0384, 0.0604, 0.6594], ["O", "4e", 0.1619, 0.221, 0.4104], ["O", "4e", 0.2499, 0.6981, 0.6604], ["O", "4e", 0.3532, 0.2209, 0.2293], ["O", "4e", 0.4586, 0.5829, 0.3888]], "relaxed_in": "r²SCAN", "before_relaxation": {"source": "a measured one from the Crystallography Open Database", "space_group": "P2_1/c", "cell": {"a": 7.725, "b": 8.241, "c": 10.538, "beta": 127.2}, "sites": [["Cu", "4e", 0.0519, 0.2071, 0.0279], ["Cu", "4e", 0.3, 0.1024, 0.884], ["Se", "4e", 0.1443, 0.0279, 0.3303], ["Se", "4e", 0.4099, 0.6347, 0.209], ["O", "4e", 0.0286, 0.5615, 0.3694], ["O", "4e", 0.0394, 0.0642, 0.6557], ["O", "4e", 0.1612, 0.2163, 0.4099], ["O", "4e", 0.2534, 0.7014, 0.6608], ["O", "4e", 0.3514, 0.2191, 0.2312], ["O", "4e", 0.4634, 0.58, 0.3872]]}}, "values": {"formation_energy_eV_per_atom": -0.788, "energy_above_hull_meV_per_atom": 0, "cohesive_energy_eV_per_atom": 3.78, "band_gap_eV": 1.32, "gap_is_direct": true, "least_direct_gap_eV": 1.32, "density_g_per_cm3": 4.68, "volume_Å3_per_atom": 13.53, "magnetic_order": "antiferromagnetic", "kind_of_order_is_decided_in_this_method": true, "net_moment_μB_per_formula_unit": 0.0, "dimensions_of_bonding": 3, "is_polar": false, "nearest_neighbours_Å": {"Se–O": 1.68, "Cu–O": 1.93}, "neighbours": {"Cu1": "6 O (4 at 1.93 to 1.97 and 2 at 2.46 to 2.75 Å)", "Cu2": "6 O (4 at 1.94 to 2.00 and 2 at 2.42 to 2.46 Å)", "Se1 and Se2": "3 O at 1.68 to 1.75 Å [SeO₃ trigonal pyramid]", "O1": "1 Se at 1.70 Å and 3 Cu (1 at 1.93, 1 at 2.42 and 1 at 2.75 Å)", "O2 and O5": "1 Se at 1.70 to 1.71 Å and 2 Cu (1 at 1.97 to 2.00 and 1 at 2.46 Å)", "O3 and O6": "1 Se at 1.75 Å and 2 Cu at 1.94 to 1.96 Å", "O4": "1 Se at 1.68 Å and 1 Cu at 1.96 Å (Se–O–Cu 119°)"}, "shortest_distances_of_other_pairs_Å": {"Cu–Cu": 3.03}, "lowest_mixture_of_other_formulas": [{"formula": "Cu4O(SeO3)3", "space_group": "P-1", "share_of_atoms": 0.68, "formation_energy_eV_per_atom": -0.789, "structure_is_from": "the Materials Project"}, {"formula": "CuSe2O5", "space_group": "C2/c", "share_of_atoms": 0.32, "formation_energy_eV_per_atom": -0.773, "structure_is_from": "the Materials Project"}], "energy_above_that_mixture_meV_per_atom": -4}, "measured": ["Measured at an unlisted temperature: a = 7.725 Å, b = 8.241 Å, c = 10.538 Å and β = 127.20° (Zeitschrift für Kristallographie 175, 61, 1986; COD 8104473). The relaxed volume is 1.3% larger. In the measured cell, the relaxed fractional coordinates put every atom within 0.07 Å of its measured place.", "The measured magnetic order is antiferromagnetic, in a non-collinear pattern, at 1.5 K, by neutron diffraction, on a powder and a single crystal (Cvitanić et al., arXiv:1801.01431, 2018).", "The measured ordered moment of its Cu atoms is 0.73 μB, the larger of two copper sites' moments, at 1.5 K, by neutron diffraction, on a powder and a single crystal (Cvitanić et al., arXiv:1801.01431, 2018).", "The measured Néel temperature is 8 K, by magnetic susceptibility, on a single crystal (Živković et al., arXiv:1208.3326, 2012).", "A real order can be non-collinear, or repeat over a longer distance than any of the few arrangements that are calculated.", "An ordered moment that is measured by neutrons includes the orbital part, and in an antiferromagnet is lowered by zero-point fluctuations of the spins, while a calculated one is the spin within a sphere.", "Measured on CuSeO3 (phase not stated): band gap 3.9 eV.", "Measured on CuSeO3 (phase not stated): formation enthalpy -386.9 kJ/mol, or -0.80199 eV/atom (single crystal, 298.15 K, solution calorimetry).", "Measured on CuSeO3 (orthorhombic, Pbca): formation enthalpy -431.5 kJ/mol (298 K).", "Measured on CuSeO3 (phase not stated): formation enthalpy -386.9 kJ/mol (single crystal, 298.15 K, solution calorimetry).", "Measured on CuSeO3 (Pnma): saturation moment per atom 0.14 μB (powder, magnetometry).", "Measured on CuSeO3 (Pnma): saturation moment per atom 0.16 μB (powder, SQUID magnetometry in 1 T).", "Measured: volume 13.36 Å³/atom (diffraction)."], "notes_on_the_results": {"notes": ["Through its 6 O, Cu1 shares edges with 3 Cu, and corners with 1 Cu (Cu–O–Cu 150°) and 6 Se. Through its 6 O, Cu2 shares edges with 3 Cu and 1 Se, and corners with 1 Cu (Cu–O–Cu 150°) and 4 Se. Through its 3 O, Se1 shares an edge with 1 Cu, and corners with 5 Cu. Through its 3 O, Se2 shares corners with 5 Cu.", "Another structure of this formula, one from the Materials Project in space group Pbca, lies 2 meV per atom below the crystal, which counts as a tie, and its volume is about 5% smaller.", "The relaxed crystal is itself among the listed phases, one from the Materials Project, and the Materials Project or the COD lists a sample in its space group.", "Without a U, the gap in r²SCAN of a compound with moments on an open d shell can be several times too narrow."]}, "run_times": {"relaxation_and_ground_state": ["The learned potential PET-MAD, first guess at the structure, which DFT may not use (40 atoms): 13 s on 4 vCPUs (Intel Xeon).", "r²SCAN single point, 58 runs (spin-polarised): from 7 s (40 atoms, 12 k-points, light settings) to 63 s (80 atoms, 48 k-points) on 16 vCPUs (AMD EPYC), summing to 17 min.", "r²SCAN single point (40 atoms, 12 k-points, light settings): 17 s on 4 vCPUs (AMD EPYC).", "r²SCAN relaxation, 3 runs (spin-polarised): from 46 s (80 atoms, 12 k-points, 7 steps) to 79 s (40 atoms, 3×3×3 k-mesh, 5 steps) on 16 vCPUs (AMD EPYC), summing to 3.3 min.", "r²SCAN single point with band energies, 3 runs (80 atoms, 48 k-points, spin-polarised): from 1.9 min (bands at 22 k-points) to 3.4 min (bands at 57 k-points) on 16 vCPUs (AMD EPYC), summing to 7.2 min.", "Together these used 7.3 vCPU-hours."]}}